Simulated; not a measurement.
{"material": "amorphous In₇₁Ga₁₆Si₁₃ oxide", "family": "amorphous oxide semiconductors", "design": {"base": "In", "second": "Ga", "second_percent": 16, "third": "Si", "third_percent": 13, "fourth": null, "fourth_percent": 0}, "nominal_atomic_percent": {"Ga": 6.24, "In": 27.68, "O": 61.01, "Si": 5.07}, "method": "One cell of this glass, which learned potentials quenched from the melt and DFT then relaxed. One cell's values scatter about the glass's. Springs kept the hot anions from pairing. So fast a quench leaves more disorder than a real glass has, and the composition may really crystallise or unmix. VASP then calculated the cells in r²SCAN+rVV10 at one k-point, without spin. A cell counts as relaxed if no force is over 0.15 eV/Å. A learned potential proposes how the ions follow a strain or a field, and directions in which it slides are pinned. That can leave one cell's modulus a fifth too high. The moduli are Voigt's averages, an upper bound. Neighbours are counted within 1.32 times the cation's usual distance to its three nearest anions, and their means are over the cations. The mean bond length averages each kind of bond's median. The formation energy is from the elements' crystals and molecules, whose runs had their own cutoff and k-meshes, with no correction. The electrons' responses are plain r²SCAN's. The spectrum is of independent electrons on a finer mesh, with the empty bands raised by HSE06's shift. Tauc's line is fitted where α is 30,000 to 200,000 per cm, and no gap is given where it ends well below the cells' lowest transitions. The index is at 633 nm, from ε∞ in a finite field, with that spectrum's dispersion.", "check_against_measurements": {"summary": "Against measurements on dense films and bulk glasses of oxides and oxynitrides, this method's mean error, and its root-mean-square error in a change, were: density 1% low and 5% (45 cases); Young's modulus 18% low and 21% (29 cases); index 1% high and 3% (34 cases); dielectric constant κ 3% low and 37% (76 cases); Tauc gap 13% low and 23% (31 cases, and 1 with no value). Over amorphous materials of all sorts, they were 1% high and 2% for 50 bond lengths, and 1% high and 13% for 53 coordination numbers. No formation energy or thermal conductivity was compared.", "properties": {"density": {"bar": "met", "least_change_taken_as_resolved": "12%"}, "Young's modulus": {"bar": "missed, with an error in a change of 21% (23% among films), against a bar of 11% and 64% for predicting no change", "least_change_taken_as_resolved": "26%"}, "refractive index": {"bar": "missed, with an error in a change of 4.1% among films, against a bar of 3.5% and 19% for predicting no change", "least_change_taken_as_resolved": "7%"}, "dielectric constant κ": {"bar": "missed, with an error in a change of 37% (45% among films), against a bar of 15% and 90% for predicting no change", "least_change_taken_as_resolved": "57%"}, "mean bond length": {"bar": "missed, with an error in a change of 2.7% among films, against a bar of 2% and 22% for predicting no change", "least_change_taken_as_resolved": "4%"}, "mean coordination number": {"bar": "missed, with an error in a change of 13% (15% among films), against a bar of 10% and 69% for predicting no change", "least_change_taken_as_resolved": "17%"}}}, "atoms_in_the_cell": {"Ga": 7, "In": 27, "O": 61, "Si": 5}, "density_g_per_cm3": 6.098, "youngs_modulus_gpa": 109.368, "mean_coordination": 5.308, "mean_bond_length_angstrom": 2.06, "formation_energy_ev_per_atom": -1.997, "bulk_modulus_gpa": 107.415, "shear_modulus_gpa": 41.106, "failures": [], "structure_from_the_learned_potential": {"cubic_cell_side_angstrom": 10.876, "positions_angstrom": {"Ga": [[9.338, 1.536, 9.998], [0.964, 6.943, 4.103], [9.253, 6.26, 0.827], [9.759, 9.599, 8.129], [4.562, 4.801, 0.711], [9.542, 3.324, 1.36], [2.106, 6.594, 10.259]], "In": [[3.657, 9.782, 0.037], [4.255, 2.613, 3.248], [9.237, 3.721, 7.349], [7.21, 2.168, 4.11], [0.036, 1.022, 6.572], [6.229, 7.751, 0.697], [2.183, 1.611, 0.96], [0.211, 6.458, 7.471], [0.914, 8.819, 1.463], [6.125, 5.894, 4.688], [3.281, 1.577, 8.728], [6.201, 1.522, 0.131], [7.774, 6.766, 8.399], [9.765, 0.784, 2.926], [2.322, 9.122, 7.567], [2.033, 10.676, 4.092], [1.367, 4.491, 2.199], [5.543, 9.408, 8.441], [5.188, 3.287, 6.096], [1.732, 3.715, 6.141], [7.421, 9.454, 5.648], [8.961, 9.197, 0.399], [7.403, 1.17, 7.765], [4.613, 5.145, 8.372], [3.605, 7.508, 2.611], [6.192, 10.351, 2.721], [9.839, 4.429, 4.395]], "O": [[4.685, 9.112, 1.876], [1.824, 6.448, 2.534], [9.609, 7.799, 8.05], [9.533, 10.507, 9.739], [10.151, 4.997, 2.092], [10.553, 2.98, 5.827], [7.065, 9.759, 0.974], [8.096, 5.502, 3.957], [1.871, 8.741, 3.402], [1.992, 2.736, 9.974], [4.094, 6.68, 4.628], [5.454, 9.663, 4.563], [3.379, 3.363, 4.99], [9.637, 5.515, 6.326], [3.339, 3.743, 1.698], [3.52, 10.333, 8.725], [0.975, 4.965, 4.431], [7.879, 0.117, 3.988], [7.577, 2.631, 9.624], [10.11, 9.905, 1.988], [10.341, 3.122, 10.361], [3.236, 10.502, 5.792], [9.548, 1.768, 8.117], [3.054, 5.385, 6.887], [6.299, 5.545, 9.544], [8.816, 1.588, 0.938], [10.482, 7.588, 0.385], [10.067, 7.39, 4.04], [7.982, 7.438, 10.428], [1.046, 5.12, 10.782], [4.677, 2.997, 8.088], [1.888, 1.877, 7.177], [0.519, 10.028, 7.39], [5.78, 10.776, 6.823], [5.88, 3.836, 4.066], [1.604, 7.393, 8.686], [3.044, 0.981, 2.795], [4.953, 8.334, 10.04], [1.688, 7.296, 5.82], [6.858, 8.252, 7.336], [0.174, 0.427, 4.558], [3.944, 7.905, 7.036], [5.889, 5.27, 6.652], [8.714, 10.517, 6.859], [0.523, 2.541, 1.952], [5.173, 1.384, 4.902], [5.905, 3.67, 0.156], [7.36, 7.79, 4.439], [8.472, 4.846, 8.863], [3.605, 5.48, 10.134], [8.231, 7.305, 2.049], [5.986, 1.538, 2.282], [4.095, 1.086, 10.786], [9.017, 2.785, 3.284], [1.741, 10.511, 0.49], [5.14, 6.248, 1.762], [0.617, 4.4, 8.24], [2.593, 7.911, 0.545], [6.547, 0.204, 9.36], [7.409, 2.654, 6.286], [8.266, 4.653, 0.509]], "Si": [[8.559, 7.044, 3.613], [0.808, 3.843, 9.777], [3.287, 6.79, 6.068], [7.298, 4.268, 10.07], [4.804, 10.8, 5.519]]}}, "structure_relaxed_by_dft": {"cubic_cell_side_angstrom": 10.861, "positions_angstrom": {"Ga": [[9.335, 1.529, 9.984], [0.973, 6.957, 4.09], [9.253, 6.246, 0.808], [9.751, 9.577, 8.109], [4.561, 4.781, 0.71], [9.512, 3.322, 1.369], [2.085, 6.593, 10.262]], "In": [[3.654, 9.777, 0.035], [4.246, 2.607, 3.243], [9.226, 3.716, 7.342], [7.193, 2.166, 4.091], [0.032, 1.02, 6.556], [6.224, 7.73, 0.691], [2.198, 1.627, 0.959], [0.217, 6.455, 7.443], [0.91, 8.83, 1.454], [6.104, 5.884, 4.646], [3.287, 1.577, 8.714], [6.221, 1.482, 0.15], [7.757, 6.742, 8.363], [9.761, 0.792, 2.915], [2.325, 9.108, 7.553], [2.031, 10.657, 4.091], [1.362, 4.472, 2.222], [5.536, 9.385, 8.431], [5.187, 3.295, 6.086], [1.727, 3.71, 6.133], [7.425, 9.44, 5.627], [8.943, 9.183, 0.381], [7.388, 1.171, 7.756], [4.603, 5.16, 8.361], [3.602, 7.5, 2.606], [6.185, 10.323, 2.731], [9.823, 4.428, 4.391]], "O": [[4.672, 9.109, 1.883], [1.842, 6.421, 2.523], [9.595, 7.776, 8.037], [9.554, 10.492, 9.724], [10.143, 4.999, 2.102], [10.537, 2.975, 5.808], [7.053, 9.752, 0.974], [8.084, 5.498, 3.949], [1.859, 8.722, 3.401], [1.988, 2.731, 9.957], [4.087, 6.681, 4.618], [5.443, 9.645, 4.579], [3.368, 3.358, 4.98], [9.608, 5.514, 6.319], [3.32, 3.718, 1.685], [3.522, 10.315, 8.715], [0.972, 4.981, 4.45], [7.875, 0.115, 3.987], [7.561, 2.618, 9.602], [10.08, 9.888, 1.984], [10.327, 3.114, 10.359], [3.221, 10.472, 5.801], [9.54, 1.77, 8.101], [3.046, 5.375, 6.874], [6.278, 5.531, 9.55], [8.776, 1.575, 0.936], [10.49, 7.578, 0.371], [10.05, 7.396, 4.033], [7.973, 7.427, 10.391], [1.029, 5.112, 10.783], [4.67, 3.008, 8.078], [1.884, 1.876, 7.173], [0.524, 10.008, 7.354], [5.755, 10.783, 6.84], [5.867, 3.839, 4.043], [1.601, 7.39, 8.674], [3.04, 0.974, 2.792], [4.943, 8.31, 10.032], [1.698, 7.312, 5.821], [6.86, 8.249, 7.31], [0.171, 0.43, 4.545], [3.963, 7.881, 7.048], [5.886, 5.29, 6.636], [8.706, 10.51, 6.843], [0.514, 2.521, 1.966], [5.157, 1.384, 4.902], [5.908, 3.639, 0.179], [7.333, 7.791, 4.4], [8.451, 4.832, 8.858], [3.586, 5.464, 10.125], [8.22, 7.293, 2.028], [5.971, 1.522, 2.289], [4.105, 1.089, 10.768], [8.997, 2.788, 3.276], [1.734, 10.519, 0.481], [5.139, 6.228, 1.777], [0.609, 4.398, 8.229], [2.594, 7.916, 0.555], [6.573, 0.171, 9.36], [7.394, 2.653, 6.269], [8.251, 4.639, 0.514]], "Si": [[8.546, 7.039, 3.595], [0.805, 3.842, 9.767], [3.291, 6.785, 6.063], [7.278, 4.248, 10.062], [4.79, 10.787, 5.528]]}}, "run_times": ["melt and quench on the learned potential PET-MAD-S 1.6 (with VASP's single points, to correct its pressure), 6 runs (100 atoms): 2,247 to 3,933 s each on 16 vCPUs (AMD EPYC, Intel Xeon).", "r²SCAN+rVV10 relaxation in VASP, 6 runs (100 atoms): 1,106 to 7,550 s each on 16 vCPUs (AMD EPYC, Intel Xeon).", "r²SCAN response to a field in VASP, 4 runs (100 atoms): 1,705 to 3,386 s each on 16 vCPUs (AMD EPYC, Intel Xeon).", "r²SCAN+rVV10 force constants in VASP, 4 runs (100 atoms): 1,101 to 2,101 s each on 16 vCPUs (AMD EPYC, Intel Xeon).", "r²SCAN+rVV10 elastic constants in VASP, 5 runs (100 atoms): 2,442 to 3,735 s each on 16 vCPUs (AMD EPYC, Intel Xeon).", "HSE06 levels in VASP, 4 runs (100 atoms): 213 to 327 s each on 16 vCPUs (AMD EPYC, Intel Xeon).", "r²SCAN optical spectrum in VASP, 4 runs (100 atoms): 1,289 to 1,851 s each on 16 vCPUs (AMD EPYC, Intel Xeon).", "r²SCAN+rVV10 elastic constants in VASP, with no result: 3,721 s on 16 vCPUs (AMD EPYC)."]}